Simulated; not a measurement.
{"property": "capture of carriers at a defect's level", "host": "wurtzite AlN", "formula": "AlN", "space_group": "P6_3mc", "defect": "Y on a site of Al next to an interstitial N", "symbol": "Y_Al–N_i", "level": "(0/-1)", "series": ["Capture at the levels of Y_Al–N_i in wurtzite AlN", "Capture at the (0/-1) level of Y_Al in wurtzite AlN, alone and with a neighbouring defect", "Capture at the (0/-1) level of N_i in wurtzite AlN, alone and with a neighbouring defect"], "method": "Every value is calculated by DFT, and not measured, in our plane-wave PAW DFT code. Each is under its method's name: the screened hybrid HSE06; DD-r²SCAN, which is r²SCAN with a share of 1/ε∞ = 0.236 of unscreened exact exchange; the middle-range hybrid HISS; or plain r²SCAN, whose gap is too narrow. The cell has 160 sites, on r²SCAN's lattice, with one mean-value k-point and smooth cutoffs centred on 480 eV (HSE06 and HISS) and 510 eV (DD-r²SCAN and r²SCAN). Each charge's start came from a search of many sites, shapes and spins in r²SCAN and HSE06, on an earlier build. HSE06 relaxed those starts. To find two states that a downhill path joins, one charge's structure is then given the other charge and relaxed. Each method relaxed both states at those spins, and followed each along the line through the minima, with closed shells kept unpolarised. Lower electronic states were searched for at both minima's structures, and not at the other points. The points take a looser SCF tolerance than the default, which moved a test's energy by under 0.2 meV. Where the carrier leaves its orbital on the defect, the difference of the two curves is extended as a straight line. Levels have Kumagai and Oba's correction (Phys. Rev. B 89, 195205), and count from that method's own band edges. The ions beyond the cell are added, as a second vibration that a point charge displaces, to the relaxation energies, Huang–Rhys factors, light, barriers and cross-sections. Cross-sections follow Alkauskas, Yan and Van de Walle (Phys. Rev. B 90, 075202), on each method's anharmonic curves. All take HSE06's electron–phonon coupling with the bands within 26 meV of the edge, uncorrected for the cell's charge, and a point charge's Sommerfeld factor at HSE06's harmonic mean mass. That analysis is by our own code. There is no spin–orbit coupling, dispersion term, vibrational entropy or narrowing of the gap by vibrations.", "lab_check": {"result": "This kind missed most of the marks that were set before it was compared with measurements. Only its levels passed. The figures are HSE06's, mostly for Si, Ge and GaN, and no gate oxide or silicon nitride was checked.", "levels": "Passed in HSE06 and DD-r²SCAN, and missed in the other two. 55 of 57 were found, and missed by 0.13 eV on average (10% of the gap), and by up to 0.67. DD-r²SCAN's missed by 0.13, HISS's by 0.18 and r²SCAN's by 0.28. Differences within a host missed by 0.14 eV, which is 90% of their mean size, though those over 0.2 eV had the right sign in 93% of pairs. The only three in oxides (Ga₂O₃ and ZnO) were all about 0.4 eV too shallow (34 to 71% of their depth). HSE06's gaps of GaN and AlN are 8% too narrow, and the other hybrids' 5 to 16% too wide. Oxides' gaps may be further off.", "relaxation_energies": "Missed. 20 were too large by 0.17 eV on average (53% of the measured mean), as an offset and not a factor, and the other hybrids' were larger still. In GaN about 0.07 eV of that comes from how the measured ones are defined. Changes within a host were good to 28%, and those over 0.1 eV had the right sign in 96% of pairs. Ten phonon energies were 37% too low, largely as they leave out the ions beyond the cell.", "light": "Missed. All 16 energies were too low, by 0.45 eV on average (17%; DD-r²SCAN's missed by 12% and HISS's by 11%) and by up to 1.3 in ZnO, though changes over 0.2 eV within a host all had the right sign. Ten widths in GaN were within 11% on average, but their order was unreliable.", "cross_sections": "Missed badly. 30 of 44 got a value. The 16 that release under three times their relaxation energy were off by a median factor of 10, and by up to 10⁵. The other 14 were off by a median factor of about 6,000, and by up to 10¹⁰ or more, nearly all too low, as were all 7 at attractive centres.", "barriers": "Missed. The cross-sections' own had a value for only 11, which missed by 0.02 eV on average, or as much as their size. Of the 16 classical barriers on the curves, 8 were under 0.1 eV, and the rest were 0.12 to 2.3 eV. So a high barrier or a small cross-section here doesn't show that the real capture is slow."}, "known_error": "A random sample, of 69 levels of 25 defects, was repeated in HSE06 in a cell about twice as large, at one k-point. In gaps over 2 eV the levels moved by 0.3% of the gap on average, the relaxation energies by 1.5% of their mean and the barriers by 5% of theirs. In narrower gaps those were 1.3%, 7% and 27%, the last mostly in a few cases. Cross-sections typically moved under twofold, but at worst by over 10⁵ (in Ge). By the later, fuller set of those repeats, about one in nine distances between the minima, and one in seven Huang–Rhys factors, moved by 10% or more. Searching 26 crossings in all coordinates changed their barriers by about 20% of their mean, and lowered 5 by over 0.1 eV. In a small cell, VASP's HSE06 repeated 172 sums of the two relaxation energies to 0.3% of their mean in the wider gaps, and to 0.5% in the narrower. In one more it ended in another electronic state, and was 55% higher. A barrier that rests on an extended curve is rough. Searching 61 defects again, with three times the random moves, found a lower state at 7 of their 183 stable charges (4%).", "definitions": "Q is the mass-weighted distance along the straight line from the higher charge's minimum (x = 0) to the lower's (x = 1). A charge's relaxation energy is its energy at the other's structure above its own minimum. Its phonon energy is from the cell's curvature along Q about that minimum, and its Huang–Rhys factor counts the phonons in its relaxation. A barrier on the curves is the least classical energy at which the two states meet, with the carrier at its band's edge. Tunnelling or a crossing off the line can make a real activation energy far lower, and a repulsive centre's field adds to it. Marcus's is (released − λ)²/4λ, for the mean relaxation energy λ, where the two are within twofold. A capture is inverted if it releases more than the final charge's relaxation energy. Light's energies are vertical ones, between the level and that band's edge. They're given where they lie in the gap and both charges keep the carrier on the defect, and don't show that it glows. A width is at half height, for a Gaussian. It takes one vibration along the line for all those in the cell, and so is narrower than they would give wherever soft and stiff ones both take part. A cross-section is for direct capture by many phonons alone, into one final structure, and is the coefficient over √(3kT/m), with the density-of-states mass. It leaves out capture through excited or hydrogen-like states, other vibrations, Auger capture and light, so a real one can be far larger. The carrier is taken to be in its band, though many oxides trap holes by themselves. A host's atom between the sites, with an empty site beside it, has sometimes just swung aside by about 1 Å, with its bonds whole. A small v is a vacancy.", "band_gap_eV": {"HSE06": 5.59, "DD-r²SCAN": 6.65, "HISS": 6.62, "r²SCAN": 4.91}, "level_above_valence_band_eV": {"HSE06": 2.6, "DD-r²SCAN": 3.12, "HISS": 3.06, "r²SCAN": 2.07}, "distance_between_the_minima_u½Å": {"HSE06": 1.55, "DD-r²SCAN": 1.47, "HISS": 1.42, "r²SCAN": 1.56}, "longest_move_of_an_atom_Å": {"HSE06": 0.19, "DD-r²SCAN": 0.18, "HISS": 0.18, "r²SCAN": 0.19}, "part_of_each_relaxation_energy_from_ions_beyond_the_cell_eV": 0.2, "states": [{"charge": 0, "net_spin_μB": 1, "structure_in_HSE06": "One Y lies on a 4-fold site of Al, with 6 N at 2.16 to 2.86 Å. One N lies 0.73 Å from a 4-fold site of N, with 1 N at 1.34 Å, 2 Al at 1.79 to 1.91 Å and 1 Y at 2.29 Å. Those two atoms are 2.29 Å apart. Of the host's other atoms, these have drawn apart: Al–N from 1.89 to 2.87 Å.", "relaxation_energy_eV": {"HSE06": 1.01, "DD-r²SCAN": 1.07, "HISS": 1.11, "r²SCAN": 0.91}, "phonon_energy_meV": {"HSE06": 58, "DD-r²SCAN": 62, "HISS": 65, "r²SCAN": 55}, "Huang_Rhys_factor": {"HSE06": 16.0, "DD-r²SCAN": 16.0, "HISS": 16.0, "r²SCAN": 15.0}}, {"charge": -1, "net_spin_μB": 0, "structure_in_HSE06": "One Y lies on a 4-fold site of Al, with 6 N at 2.17 to 2.83 Å. One N lies 0.78 Å from a 4-fold site of N, with 1 N at 1.47 Å, 2 Al at 1.76 to 1.87 Å and 1 Y at 2.18 Å. Those two atoms are 2.18 Å apart. Of the host's other atoms, these have drawn apart: Al–N from 1.89 to 2.90 Å.", "relaxation_energy_eV": {"HSE06": 1.02, "DD-r²SCAN": 1.06, "HISS": 1.09, "r²SCAN": 0.97}, "phonon_energy_meV": {"HSE06": 52, "DD-r²SCAN": 56, "HISS": 59, "r²SCAN": 49}, "Huang_Rhys_factor": {"HSE06": 18.0, "DD-r²SCAN": 17.0, "HISS": 17.0, "r²SCAN": 17.0}}], "electron_capture": {"reaction": "Y_Al–N_i(0) + e⁻ → Y_Al–N_i(-1)", "centre": "neutral", "energy_released_eV": {"HSE06": 2.99, "DD-r²SCAN": 3.53, "HISS": 3.56, "r²SCAN": 2.84}, "Marcus's_barrier_eV": {"HSE06": 0.97, "DD-r²SCAN": 1.43, "HISS": 1.37, "r²SCAN": 0.96}, "emitted_light_eV": {"HSE06": 1.98, "DD-r²SCAN": 2.47, "HISS": 2.47, "r²SCAN": 1.87}, "its_width_at_0_K_eV": {"HSE06": 0.61, "DD-r²SCAN": 0.63, "HISS": 0.65, "r²SCAN": 0.59}, "absorbed_light_that_frees_the_carrier_eV": {"HSE06": 4.0, "DD-r²SCAN": 4.59, "HISS": 4.67, "r²SCAN": 3.75}, "doubts_on_the_cross_section": "The coupling along the line is very weak, as it is where symmetry forbids it, so other vibrations, or a band just past the edge, may carry the capture.", "direct_multiphonon_cross_section_at_300_K_cm²": {"HSE06": "under 1e-24", "DD-r²SCAN": "under 1e-24", "HISS": "under 1e-24", "r²SCAN": 2.1e-24}, "in_HSE06": {"coupling_eV_per_u½Å": 0.002, "coupling_taken_at": "Y_Al–N_i(-1)", "Sommerfeld_factor_at_300_K": 1.0}}, "hole_capture": {"reaction": "Y_Al–N_i(-1) + h⁺ → Y_Al–N_i(0)", "centre": "attractive", "energy_released_eV": {"HSE06": 2.6, "DD-r²SCAN": 3.12, "HISS": 3.06, "r²SCAN": 2.07}, "barrier_rests_on_an_extended_curve_in": "HSE06, DD-r²SCAN, HISS and r²SCAN", "Marcus's_barrier_eV": {"HSE06": 0.62, "DD-r²SCAN": 1.0, "HISS": 0.87, "r²SCAN": 0.34}, "emitted_light_eV": {"HSE06": 1.59, "DD-r²SCAN": 2.05, "HISS": 1.95, "r²SCAN": 1.16}, "its_width_at_0_K_eV": {"HSE06": 0.56, "DD-r²SCAN": 0.6, "HISS": 0.63, "r²SCAN": 0.52}, "absorbed_light_that_frees_the_carrier_eV": {"HSE06": 3.61, "DD-r²SCAN": 4.18, "HISS": 4.15, "r²SCAN": 3.04}, "doubts_on_the_cross_section": "With the coupling at Y_Al–N_i(-1) instead, HSE06 gives 2.3e-20 cm². An attractive centre often captures much faster through its hydrogen-like states.", "direct_multiphonon_cross_section_at_300_K_cm²": {"HSE06": 1.4e-23, "DD-r²SCAN": "under 1e-24", "HISS": 3.8e-24, "r²SCAN": 2.2e-21}, "in_HSE06": {"coupling_eV_per_u½Å": 0.0004, "coupling_taken_at": "Y_Al–N_i(0)", "Sommerfeld_factor_at_300_K": 16.0, "coefficient_at_300_K_cm³_per_s": 1.3e-16, "cross_section_cm²": {"150 K": 1.1e-23, "450 K": 3.5e-23}, "its_activation_energy_near_300_K_eV": 0.04}}, "agreement_between_methods": {"the_level_lies": {"in the gap's lower half": "HSE06, DD-r²SCAN, HISS and r²SCAN"}, "the_lower_barrier_on_the_curves_is": {"the hole's": "HSE06, DD-r²SCAN, HISS and r²SCAN"}, "the_electron's_capture_is": {"inverted": "HSE06, DD-r²SCAN, HISS and r²SCAN"}, "the_hole's_capture_is": {"inverted": "HSE06, DD-r²SCAN, HISS and r²SCAN"}, "range_of_λ_among_the_hybrids_as_percent_of_its_mean": 8}, "atoms_in_HSE06": {"orbital_that_takes_the_carrier": "By Löwdin's projections at x = 0.5 and one k-point, which can make like atoms differ, it has 34% on N1 (mostly p), 34% on N2 (mostly p) and 10% on Y1 (mostly d), and 1% on the half of the atoms that is furthest from the defect.", "bonds_and_near_distances_that_change_most_Å_from_0_to_-1": ["N1–N2 1.338 → 1.471", "N1–Y1 2.288 → 2.179", "Y1–N2 2.282 → 2.178", "Y1–N5 2.164 → 2.207", "N3–Y1 2.159 → 2.201", "Al3–N2 1.794 → 1.755"], "columns": "atom | place at x = 0, in Å from the defect's middle | move to x = 1, in Å | moments at x = 0 and 1, in μB | Bader charges likewise", "nearest_atoms": ["Y1 | -0.29 0.22 -1.08 | 0.04 0.02 -0.04 | 0.08 0.00 | 1.99 1.97", "N1 | 0.29 -0.22 1.08 | 0.05 -0.05 -0.17 | 0.35 0.00 | -1.23 -1.55", "N2 | -0.37 0.95 1.08 | -0.02 0.06 -0.17 | 0.34 0.00 | -1.24 -1.55", "Al1 | -0.19 -1.87 1.57 | 0.01 0.07 0.00 | 0.03 0.00 | 2.48 2.48", "N3 | -2.06 1.30 -1.67 | -0.03 0.01 -0.02 | 0.01 0.00 | -2.35 -2.38", "N4 | 1.51 1.26 -1.64 | 0.05 0.03 -0.03 | 0.00 0.00 | -2.35 -2.36", "N5 | -0.24 -1.87 -1.67 | -0.01 -0.03 -0.02 | 0.01 0.00 | -2.36 -2.38", "Al3 | -2.04 1.35 1.57 | 0.06 -0.03 0.00 | 0.03 0.00 | 2.48 2.48"]}, "curves_in_HSE06": {"columns": "x | Q in u½Å | the cell's energy in eV above its own minimum, of Y_Al–N_i(0) | of Y_Al–N_i(-1). Brackets mark a point that the curve leaves out, as one charge's electrons are changing their state there or before it, and a dash one that wasn't obtained.", "points": ["-1.50 | -2.32 | 2.623 | 5.815", "-0.77 | -1.18 | 0.619 | 2.713", "-0.39 | -0.61 | 0.155 | 1.635", "0.00 | 0.00 | 0.000 | 0.815", "0.25 | 0.39 | 0.057 | 0.450", "0.50 | 0.77 | 0.221 | 0.196", "0.75 | 1.16 | 0.479 | 0.048", "1.00 | 1.55 | 0.809 | 0.000", "1.42 | 2.20 | 1.470 | 0.133", "1.90 | 2.94 | (2.371) | 0.592", "2.40 | 3.71 | – | 1.395", "2.92 | 4.52 | – | 2.600"]}, "host_crystal": {"primitive_cell_Å": ["3.1071 0.0000 0.0000", "-1.5536 2.6908 0.0000", "0.0000 0.0000 4.9789"], "supercell_matrix": [[-4, 0, 0], [1, -2, 2], [2, 5, 0]], "nearest_image_Å": 12.4, "means_over_directions_in_r²SCAN": {"optical_permittivity": 4.24, "static_permittivity": 8.23, "mean_longitudinal_optical_phonon_meV": 113}, "masses_of_one_band_and_valley_in_HSE06": {"electron": {"density_of_states": 0.3, "harmonic_mean": 0.3}, "hole": {"density_of_states": 1.6, "harmonic_mean": 0.64}}}, "run_times": ["HSE06 relaxation and search for lower electronic states in our DFT code, 3 runs (161 atoms): 15 to 30 s each on one H100.", "HSE06 in our DFT code: both charges' relaxations, the points of both curves, and the searches for lower electronic states (161 atoms): 128 s on one H100.", "HSE06 relaxation of the perfect supercell, and band edges in the primitive cell, in our DFT code (160 atoms): 16 s on one H200.", "HSE06 electron–phonon couplings with the band edges in our DFT code (161 atoms): 83 s on one H100.", "DD-r²SCAN in our DFT code: both charges' relaxations, the points of both curves, and the searches for lower electronic states (161 atoms): 180 s on one H100.", "DD-r²SCAN relaxation of the perfect supercell, and band edges in the primitive cell, in our DFT code (160 atoms): 17 s on one H200.", "HISS in our DFT code: both charges' relaxations, the points of both curves, and the searches for lower electronic states (161 atoms): 173 s on one H100.", "HISS relaxation of the perfect supercell, and band edges in the primitive cell, in our DFT code (160 atoms): 34 s on one H200.", "r²SCAN in our DFT code: both charges' relaxations, the points of both curves, and the searches for lower electronic states (161 atoms): 642 s on 32 vCPUs (AMD EPYC 9755).", "r²SCAN relaxation of the perfect supercell, and band edges in the primitive cell, in our DFT code (160 atoms): 12 s on one H200."]}